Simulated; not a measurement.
{"material": "amorphous Sb₃₀Ge₁₇Te₃₄Se₁₉", "nominal_atomic_percent": {"Ge": 17.0, "Sb": 30.0, "Se": 19.0, "Te": 34.0}, "how_its_cells_were_made": "A learned potential (a NEP) cooled 6 melts of about 100 atoms (starting temperature 1200 K) at 0.7 to 2.1 K/ps, under 0.3 GPa, and another, PET-MAD, annealed them. VASP, in r²SCAN+rVV10 without spin, then relaxed each glass's atoms and volume at 0 K. The melts were cooled under a load, which was chosen to bring six trial glasses near their measured densities. So fast a quench leaves more disorder than a real glass has, and the composition may really crystallise or unmix.", "cell": "Number 5 of 6. One cell's values scatter about the glass's.", "atoms_in_the_cell": {"Ge": 17, "Sb": 30, "Se": 19, "Te": 34}, "structure": {"method": "A learned potential's quench, last relaxed in r²SCAN+rVV10 by our DFT code.", "cubic_cell_side_angstrom": 14.709, "positions_angstrom": {"Ge": [[8.19, 12.11, 13.77], [12.91, 8.25, 2.09], [5.73, 11.0, 4.46], [2.79, 13.17, 5.46], [12.53, 4.6, 0.04], [11.86, 10.84, 13.34], [7.51, 2.36, 0.0], [1.06, 9.68, 13.18], [3.03, 12.3, 7.76], [0.52, 6.55, 7.93], [9.4, 3.02, 13.08], [4.24, 1.99, 11.86], [13.82, 10.42, 9.98], [2.01, 4.54, 8.43], [1.27, 7.83, 4.83], [11.3, 12.36, 1.7], [3.63, 0.36, 1.29]], "Sb": [[6.61, 13.03, 6.03], [7.31, 10.17, 2.4], [8.63, 9.8, 7.54], [5.7, 3.81, 2.8], [0.32, 0.48, 8.2], [9.23, 2.73, 6.43], [6.92, 6.45, 2.34], [13.9, 13.21, 13.93], [10.2, 11.84, 9.79], [10.62, 10.47, 5.46], [7.62, 0.28, 10.61], [7.98, 6.3, 5.13], [13.04, 6.7, 11.5], [0.4, 10.28, 5.72], [4.68, 9.05, 9.12], [11.05, 14.19, 5.83], [11.81, 6.64, 6.38], [3.76, 6.17, 11.47], [10.9, 1.64, 2.29], [1.23, 5.31, 1.44], [0.96, 2.17, 0.26], [8.23, 8.69, 11.99], [4.35, 9.1, 14.04], [6.58, 4.0, 9.31], [4.62, 0.4, 5.43], [11.58, 0.59, 9.65], [3.84, 6.95, 4.81], [10.42, 6.25, 14.68], [1.33, 0.21, 12.87], [3.25, 13.15, 14.18]], "Se": [[0.54, 13.74, 5.62], [6.14, 11.49, 0.52], [6.47, 7.68, 13.63], [0.15, 11.72, 11.94], [5.63, 1.6, 9.18], [0.17, 5.83, 5.53], [1.66, 1.0, 2.48], [1.84, 10.22, 7.98], [9.82, 5.29, 12.35], [4.59, 7.97, 2.6], [6.83, 7.86, 9.8], [2.94, 6.79, 13.86], [12.46, 14.32, 2.78], [14.28, 5.02, 13.19], [9.1, 0.91, 4.57], [10.11, 4.62, 4.93], [11.58, 9.74, 11.06], [7.54, 11.1, 11.52], [9.13, 2.43, 10.72]], "Te": [[9.07, 14.06, 7.94], [9.07, 4.38, 1.56], [5.56, 11.98, 8.55], [9.1, 12.16, 3.48], [13.94, 1.77, 10.68], [10.23, 8.06, 4.07], [10.5, 13.68, 11.95], [12.13, 1.94, 6.74], [1.91, 2.43, 6.9], [12.89, 9.21, 7.26], [6.27, 8.91, 6.05], [4.43, 5.57, 8.17], [0.97, 8.09, 2.19], [5.9, 4.27, 12.08], [9.76, 7.33, 8.24], [13.07, 5.2, 8.88], [1.09, 12.05, 0.98], [13.39, 4.57, 2.52], [6.2, 0.28, 13.06], [13.13, 10.79, 2.99], [2.42, 13.94, 9.66], [9.63, 9.89, 14.57], [5.7, 14.69, 2.85], [2.98, 4.45, 3.68], [1.97, 4.01, 11.02], [13.32, 8.65, 14.11], [3.79, 2.73, 14.64], [11.82, 2.15, 14.09], [8.94, 0.24, 0.82], [3.16, 11.06, 3.91], [0.7, 8.11, 10.86], [6.34, 3.66, 5.54], [3.78, 10.37, 11.54], [12.67, 12.83, 8.52]]}}, "density": {"method": "The volume that VASP's r²SCAN+rVV10 gave after the learned potential's quench.", "known_error": "It was about 4% under the measured density in 32 chalcogenide glasses and films.", "g_per_cm3": 5.6}, "thermal_conductivity": {"method": "Calculated by the harmonic theory of Allen and Feldman, in r²SCAN+rVV10 without spin, by our plane-wave PAW DFT code. That relaxed the cell's atoms again at its volume, to 0.003 eV/Å, and found its force constants by perturbation theory, at 300 eV and Γ. They were interpolated to 4×4×4 wavevectors, with the long-ranged forces of the Born charges. A mode's diffusivity sums its couplings to the others by the heat flux, and we gave that sum's delta function a Gaussian's standard deviation of 0.3 meV, which is four spacings of the lower half of the modes. The modes have Bose–Einstein statistics, and the structure is frozen at every temperature. Anharmonicity, the long free paths of sound waves, any electrons' heat and a film's interfaces are left out.", "known_error": "It usually reads low, and it failed its check on changes. For about 35 chalcogenide glasses and films at room temperature, it gave a median of about 0.75 of the measured value, and 0.6 to 1.15 for eight in ten. Most bulk selenides read about 0.7, as did Ge₂Sb₂Te₅, the best-measured film, while one laboratory's films and two Te-rich glasses mostly read high. It followed the changes among bulk Ge–Ga–Se glasses, but among like tellurides it did worse than assuming none. Other temperatures are unchecked, and many such glasses soften or crystallise below 600 K.", "at_300_k_w_per_m_k": 0.159, "along_x_y_and_z_at_300_k_w_per_m_k": [0.172, 0.152, 0.153], "by_temperature_w_per_m_k": {"100 K": 0.148, "150 K": 0.154, "200 K": 0.157, "250 K": 0.158, "300 K": 0.159, "400 K": 0.16, "500 K": 0.16, "600 K": 0.16}}, "dielectric_response": {"method": "Perturbation theory in r²SCAN+rVV10 by our DFT code, on one shifted k-point, with the ions' part from the harmonic modes at Γ. One soft mode can dominate that part in a cell.", "known_error": "These weren't checked against measurements, and defect levels in a quenched cell's gap can inflate them. In 99 chalcogenide cells the electronic constant was a median 6% above that of a method in VASP, and the static one 9%. In this cell, the program warned that the k-points may be too few for this response.", "electronic_dielectric_constant": 18.4, "static_dielectric_constant": 41.1, "mean_born_charges_e": {"Ge": 2.16, "Sb": 2.97, "Se": -2.66, "Te": -2.21}}, "notes_on_the_results": {"remarks": ["1 of the 6 melts showed Bragg peaks at first, and ended amorphous only when cooled again, faster."]}, "run_times": ["r²SCAN+rVV10 relaxation, perturbation theory with a field and Allen–Feldman sums in our DFT code (100 atoms): 1,211 s on 16 vCPUs (AMD EPYC)."]}